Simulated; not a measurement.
{"formula": "C9H11Cl3N2O3", "space_group": "P-1", "property": "Bader charges", "method": {"name": "r²SCAN+rVV10, with Bader's analysis of the density", "program": "our DFT code", "known_error": "In our tests on over 100 crystals, our DFT code's and VASP's mean charges of an element differed by 0.01 e in the median, and by about 0.3 e at most, in perchlorates, where our DFT code's match a calculation with all the electrons."}, "notes": ["Sites are numbered by element in the order of the structure's list, and are given only where an element's atoms differ by 0.05 e or more.", "A Bader charge is not an oxidation state: in a salt it's usually smaller, and in an alloy it also counts how the atoms share the space.", "Our own script averages the atoms' charges, and gives any maximum of the density on a bond between two like atoms of a non-metal or metalloid to those atoms.", "The remaining notes are on the crystal's structure and ground state.", "In a crystal of molecules, the gap in r²SCAN+rVV10 was typically 35 to 45% narrower than by G₀W₀ in our tests."], "structure": {"cell": {"a": 8.081, "b": 8.478, "c": 9.45, "alpha": 102.07, "beta": 103.94, "gamma": 95.38}, "sites": [["C", "2i", 0.1521, 0.0649, 0.385], ["C", "2i", 0.1854, 0.2761, 0.9695], ["C", "2i", 0.2485, 0.119, 0.9968], ["C", "2i", 0.2722, 0.5167, 0.4939], ["C", "2i", 0.2715, 0.975, 0.3341], ["C", "2i", 0.2976, 0.7142, 0.74], ["C", "2i", 0.3181, 0.9964, 0.2025], ["C", "2i", 0.3374, 0.8531, 0.4052], ["C", "2i", 0.3473, 0.6869, 0.5923], ["H", "2i", 0.1321, 0.4961, 0.4732], ["H", "2i", 0.1576, 0.7032, 0.7186], ["H", "2i", 0.1622, 0.0162, 0.9138], ["H", "2i", 0.177, 0.8556, 0.5386], ["H", "2i", 0.3027, 0.4987, 0.3859], ["H", "2i", 0.3244, 0.4254, 0.5506], ["H", "2i", 0.341, 0.6226, 0.7998], ["H", "2i", 0.355, 0.8347, 0.8119], ["H", "2i", 0.3796, 0.1197, 0.9852], ["H", "2i", 0.4877, 0.7039, 0.6136], ["H", "2i", 0.4731, 0.8167, 0.2708], ["O", "2i", 0.2398, 0.1103, 0.1436], ["O", "2i", 0.418, 0.9191, 0.1452], ["O", "2i", 0.4563, 0.7761, 0.36], ["N", "2i", 0.0528, 0.1389, 0.4278], ["N", "2i", 0.2853, 0.814, 0.5169], ["Cl", "2i", 0.0214, 0.7134, -0.003], ["Cl", "2i", 0.1719, 0.274, 0.7784], ["Cl", "2i", 0.3308, 0.4496, 0.0894]], "relaxed_in": "r²SCAN+rVV10", "starting_structure": "a measured one from the Crystallography Open Database"}, "values": {"mean_charges_e": {"C": 0.58, "H": 0.14, "O": -1.21, "N": -1.32, "Cl": -0.17}, "charges_of_unlike_sites_e": {"C1": 0.92, "C2": 0.38, "C3": 0.51, "C4": -0.02, "C5": 0.15, "C6": -0.03, "C7": 1.55, "C8": 1.34, "C9": 0.38, "H1": 0.02, "H2": 0.03, "H3": 0.09, "H4": 0.5, "H5": 0.03, "H6": 0.03, "H7": 0.03, "H8": 0.02, "H9": 0.13, "H10": 0.04, "H11": 0.65, "O1": -1.16, "O2": -1.25, "O3": -1.21}, "mean_basin_volumes_Å3": {"C": 7.7, "H": 5.7, "O": 15.5, "N": 17.2, "Cl": 29.1}}, "ground_state": {"method": "r²SCAN+rVV10", "program": "our DFT code", "energy_above_hull_meV_per_atom": 299, "magnetic_order": "none"}, "notes_on_the_results": {"notes": ["The remaining notes are on the crystal's structure and ground state.", "Its volume ends 9% smaller than in the measured structure from which it began. The calculation leaves out thermal and zero-point expansion."]}, "run_times": {"this_property": ["Our DFT code, r²SCAN+rVV10 single point with Bader charges (56 atoms, 80 k-points): 35 s on 16 vCPUs (Intel Xeon)."]}}